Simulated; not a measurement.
{"fragment": "N", "formula": "N", "covered_by": "(Cp)*, 3 in the cell, or 1.9 a nm²", "abbreviations": {"Cp": "cyclopentadienyl, C5H5"}, "face": "Rh(111)", "about": "Part of a network of reactions for the thermal atomic layer deposition of Rh on itself. The slab was cut from the crystal at rev-vdW-DF2's lattice (a = 3.811 Å), and is 6.6 Å thick, with its lowest 50% of atoms held. In rev-vdW-DF2's tests of this slab with Cl, CO and an adatom, a finer k-mesh than the energies' moved an energy of adsorption by up to 0.01 eV (0.6%), a wider cell (where the site was the same) by 0.04 eV (2.1%), and more held layers by 0.06 eV (3.0%), where the percentages are of those energies' mean size. The clean slab has no moment in rev-vdW-DF2, but r²SCAN+rVV10 has a magnetic state that is 3 meV an atom lower, which isn't used.", "method": "Plane-wave PAW DFT in our DFT code. rev-vdW-DF2 made the structures and vibrations, from starts that learned potentials proposed, and r²SCAN+rVV10, optB88-vdW and RPBE are single points on those structures. optB88-vdW is close kin to rev-vdW-DF2, so their agreement shows little. RPBE has no dispersion, so it binds large fragments too weakly, to the slab and to each other. A star marks what is adsorbed. Energies are electronic, with no zero-point energy unless they say so. PET-MAD ran with D3 dispersion. The slab is Rh100, with its lowest 50 atoms held, in a cell of 1.57 nm² by 22.5 Å, with a dipole correction. Its k-mesh is 2×2 shifted for structures and 3×3 for energies, which are extrapolated from a Gaussian smearing of 0.2 eV. Each energy had a search for lower electronic states. rev-vdW-DF2's also tested for a magnet, and the other methods have spin only where it found one. In a bond or a structure the slab's atoms are marked (s) and the layer's (l), and z is from the slab's highest atom under the layer alone. Atoms count as bonded within 1.22 times the sum of their covalent radii plus 0.1 Å, and hollows of different stacking aren't told apart. Wavenumbers are with the slab held still, so by the reduced mass the stretch of a bond to one of its atoms is too low, by up to about half where that atom is much the lighter. The layer is held still too, so the stretch of a heavy atom's bond to one of its light atoms can be several times too low. The layer's copies are spectators, and whatever the equation names is added to them. Every structure has that same count, which stay whole on the slab but are arranged anew, and its energy is taken against the layer alone, as its own search arranged it, which needn't be the lowest way. What is added can squeeze the spectators into the rest of a small cell, which can cost more than on a wide face at this coverage. Only a metal atom that is added, bare or in a complex, may bond to spectators, and not if one of its ligands is their like. Any other bond to one counts as another species, and so as another step. Whether such a layer would form, or last at a process's temperature, isn't tested here.", "the_layer_alone_in_rev-vdW-DF2": {"copies_by_their_bonds": {"C to 1 Rh (×5)": 3}}, "known_errors": ["Against 9 binding energies of H, O and small molecules on Ru, Rh and Ir, derived from measurements, the mean absolute error was 0.33 eV (29% of the mean size) in rev-vdW-DF2, 0.49 (43%) in r²SCAN+rVV10, 0.33 (29%) in optB88-vdW and 0.29 (25%) in RPBE. In rev-vdW-DF2, all of them were too strong. RPBE's error is mostly that of NH₃ and two alkanes, which it binds too weakly or not at all. In rev-vdW-DF2, 7 differences between them of over 0.2 eV (0.61 on average) were 25% off, and 100% had the right sign. So rev-vdW-DF2 missed our pass mark (0.2 eV and 25%, with differences under 50% off and 85% right in sign). Trends between faces are barely tested. No measured case had a halogen, a precursor or a large ligand, or was on Mo or a compound.", "That check is of clean faces. Among spectators only two values were checked, water's binding among O on Ru and CO's barrier to burning among O on Rh (with 0.44 of a layer, against the measured 0.5), and the mean absolute error was 0.18 eV (20% of the mean size) in rev-vdW-DF2, 0.33 (37%) in r²SCAN+rVV10, 0.18 (21%) in optB88-vdW and 0.27 (30%) in RPBE. These are too few for a pass.", "A lower arrangement may exist. A fragment that is no step's reactant has seldom had such a start.", "Of 161 random states and tops on covered faces, a search twice as long from another seed found one lower by over 0.1 eV for 29 (18%), by 1.12 eV at most, and only a higher one for 25. It found one for 1 of the 2 that had none.", "In 14 random cases with no spin in the narrower cells, VASP's r²SCAN+rVV10 gave the saddles' heights over their two ends within 0.008 eV of this program's on average (1.0% of their mean size), and 0.04 eV at worst."], "search": "The learned potential PET-MAD relaxed 73 starts, and then 32 changes to the lowest. Some were set aside, as a spectator broke up (5 starts); it bonded to a spectator (4 starts). Another learned potential relaxed the lowest again. DFT relaxed 4 of the proposed structures.", "reaction": "NH3(g) → N* + 1.5 H2(g)", "its_energy_eV": {"covered": {"rev-vdW-DF2": 0.37, "r²SCAN+rVV10": 0.39, "optB88-vdW": 0.36, "RPBE": 0.79, "range": "0.43 eV, 90% of their mean size (0.03 eV without RPBE)", "signs": "agree"}, "clean": {"rev-vdW-DF2": 0.35, "r²SCAN+rVV10": 0.34, "optB88-vdW": 0.36, "RPBE": 0.77}}, "rise_from_the_clean_face_eV": {"rev-vdW-DF2": 0.01, "r²SCAN+rVV10": 0.04, "optB88-vdW": 0.0, "RPBE": 0.02, "range": "0.04 eV, of values near zero (0.04 eV without RPBE)", "signs": "too near zero to tell"}, "in_rev-vdW-DF2": {"bonded": "N to 3 Rh", "bonded_on_the_clean_face": "N to 3 Rh", "bonds_to_the_slab_Å": {"N1–Rh(s)": [1.9, 1.9, 1.9]}, "bader_charge_e": -0.71, "work_function_eV": {"the_layer_alone": 4.02, "with_it": 4.05}, "wavenumbers_cm-1": "453 457 522", "to_the_nearest_spectators_Å": ["N1–H(l) 3.58", "N1–H(l) 3.58", "N1–H(l) 3.59"], "structure_Å": "N1 0.00 0.00 0.93; Rh(s) -1.40 -0.79 -0.10; Rh(s) 1.38 -0.81 -0.10; Rh(s) 0.00 1.61 -0.10; H(l) -2.05 2.57 2.36; H(l) 3.25 0.49 2.36; H(l) -1.19 -3.06 2.36"}, "notes": ["Some of the clean face's values are from a cell of another width."], "run_times": ["a search for a fragment's layers with the learned potential PET-MAD (160 atoms): 1,438 s on 16 vCPUs (AMD EPYC).", "anneals by molecular dynamics, and relaxations with a learned potential, and not DFT (130 atoms): 100 s on one shared H100.", "relaxations with a learned potential, and not DFT, 2 runs (130 to 131 atoms): 1 to 2 s each on one shared H100.", "rev-vdW-DF2 relaxation of a slab in our DFT code, 8 runs (130 to 131 atoms): 115 to 249 s each on 16 vCPUs (AMD EPYC, Intel Xeon).", "rev-vdW-DF2 single point on a slab in our DFT code, with a search for lower electronic states, 4 runs (130 to 131 atoms): 82 to 1,682 s each on 16 vCPUs (AMD EPYC, Intel Xeon).", "a search for a fragment's poses with the learned potential PET-MAD (101 atoms): 103 s on 16 vCPUs (Intel Xeon).", "a search for a fragment's poses among spectators with the learned potential PET-MAD (131 atoms): 317 s on 16 vCPUs (AMD EPYC).", "r²SCAN+rVV10 single point on a slab in our DFT code, with a search for lower electronic states, 2 runs (130 to 131 atoms): 442 to 597 s each on 16 vCPUs (AMD EPYC, Intel Xeon).", "optB88-vdW single point on a slab in our DFT code, with a search for lower electronic states, 2 runs (130 to 131 atoms): 140 to 187 s each on 16 vCPUs (AMD EPYC, Intel Xeon).", "RPBE single point on a slab in our DFT code, with a search for lower electronic states, 2 runs (130 to 131 atoms): 96 to 123 s each on 16 vCPUs (AMD EPYC).", "rev-vdW-DF2 force constants of an adsorbate by finite differences in our DFT code (131 atoms): 225 s on 16 vCPUs (AMD EPYC)."]}